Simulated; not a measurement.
{"formula": "Tl5InCl6", "space_group": "C2/m", "property": "orbital make-up of the electronic states", "method": {"name": "r²SCAN+rVV10, with Löwdin's projections of the states", "program": "our DFT code", "known_error": "In our tests on 61 crystals, our DFT code and VASP agreed within 0.05 eV on a centre and 1 point on a share nine times in ten, but another choice of orbitals often changes a share by 10 to 60% of itself, and typically moves a centre by 0.1 eV, or by 0.3 for an early metal's d and 0.7 for a metal's p."}, "notes": ["Our DFT code projects the states on free atoms' orbitals, made orthogonal by Löwdin's method, and our own script averages over energy, so counts and shares are approximate.", "A shell's centre is the mean energy of the middle 80% of its filled states, over all its element's atoms, and its marks are the means around their 10% and 90% points. Its count includes its share of the bonds, so a formally empty shell has one too.", "Energies are from the valence-band top, and states are counted down to −17 eV. A shell may have gaps between its marks, so its centre is a mean and needn't be a level. Weight in a distant band can pull a mark far out, and the centre too.", "The shares of the highest filled and the lowest empty state are means over any states that are degenerate with them. Those within 0.3 eV can differ, since a flatter band nearby can outweigh that state.", "The rest of the states lies in shells that aren't named, such as most elements' outer s, or in no orbital, as between the atoms.", "These states are calculated without spin–orbit coupling, which would split In 5p and Tl 6p.", "The remaining notes are on the crystal's structure and ground state.", "Without spin–orbit coupling, the gap in r²SCAN+rVV10 of a halide of Tl or Pb is typically about 10% too narrow.", "With spin–orbit coupling a gap in r²SCAN+rVV10 is usually too narrow, so it needn't be nearer the real one than the gap without."], "values": {"filled_shells": {"Tl 6s": {"electrons_per_atom": 1.9, "centre_eV": -3.96, "lower_mark_eV": -5.4, "upper_mark_eV": -1.1}, "Tl 6p": {"electrons_per_atom": 0.8, "centre_eV": null, "lower_mark_eV": null, "upper_mark_eV": -1.9}, "In 5s": {"electrons_per_atom": 1.9, "centre_eV": -2.21, "lower_mark_eV": -4.5, "upper_mark_eV": -0.2}, "In 5p": {"electrons_per_atom": 0.8, "centre_eV": null, "lower_mark_eV": null, "upper_mark_eV": -2.0}, "Cl 3p": {"electrons_per_atom": 5.4, "centre_eV": -2.68, "lower_mark_eV": -4.5, "upper_mark_eV": -1.2}}, "shares_within_0.3_eV_of_the_valence_band_top_percent": {"Cl 3p": 47, "In 5s": 37, "Tl 6s": 11, "Tl 6p": 3, "the rest": 1}, "shares_within_0.3_eV_of_the_conduction_band_bottom_percent": {"Tl 6p": 68, "In 5p": 14, "Cl 3p": 2, "Tl 6s": 1, "the rest": 15}, "shares_of_the_highest_filled_state_percent": {"Cl 3p": 51, "In 5s": 31, "Tl 6s": 18, "Tl 6p": 1, "the rest": 1}, "shares_of_the_lowest_empty_state_percent": {"Tl 6p": 70, "In 5p": 15, "the rest": 16}}, "structure": {"cell": {"a": 7.784, "b": 13.482, "c": 7.787, "beta": 109.47}, "sites": [["Tl", "2a", 0, 0, 0], ["Tl", "4g", 0, 0.3325, 0], ["Tl", "4h", 0, 0.1663, 0.5], ["In", "2d", 0, 0.5, 0.5], ["Cl", "4i", 0.2519, 0, 0.7504], ["Cl", "8j", 0.2486, 0.3341, 0.7487]], "relaxed_in": "r²SCAN+rVV10", "starting_structure": "a calculated one from the Alexandria database"}, "ground_state": {"method": "r²SCAN+rVV10", "program": "our DFT code", "energy_above_hull_meV_per_atom": 55, "magnetic_order": "none"}, "notes_on_the_results": {"notes": ["Part of Tl 6p lies far down, among the s bands, which pull its lower mark down to −14.9 eV, and can pull its centre too, which comes out at −5.12 eV, so neither is given as a value.", "Part of In 5p lies far down, among the s bands, which pull its lower mark down to −14.9 eV, and can pull its centre too, which comes out at −4.97 eV, so neither is given as a value."]}, "run_times": {"this_property": ["Our DFT code, r²SCAN+rVV10 single point with density of states (12 atoms, 4×4×4 k-mesh, 648-point k-mesh for the density of states): 47 s on 16 vCPUs (Intel Xeon)."]}}